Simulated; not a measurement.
{"formula": "CaMgSe2", "space_group": "Cmcm", "property": "relaxed structure and formation energy", "method": {"name": "r²SCAN+rVV10", "program": "dft"}, "notes": ["A learned potential took the relaxation's first steps, and DFT finished it. No distortion of lower symmetry was looked for, except any that an order of spins or orbitals brings, so the crystal may be unstable against one.", "The hull is built from a list of measured and predicted phases of these elements, in the same method. Most of those were relaxed by a learned potential and then loosely by DFT, which in a few left the potential's cell as it was.", "A label such as Se1 counts that element's sites, in the structure's order.", "The formation energy is relative to fcc Ca, hcp Mg and trigonal Se.", "Our list of phases has no other structure of this formula, so none was compared.", "The gap in r²SCAN+rVV10 is typically 20 to 30% too narrow, by our tests."], "values": {"formation_energy_eV_per_atom": -1.813, "energy_above_hull_meV_per_atom": 92, "cohesive_energy_eV_per_atom": 4.17, "band_gap_eV": 2.94, "gap_is_direct": true, "least_direct_gap_eV": 2.94, "density_g_per_cm3": 3.67, "volume_Å3_per_atom": 25.16, "magnetic_order": "none", "dimensions_of_bonding": 3, "is_polar": false, "nearest_neighbours_Å": {"Mg–Se": 2.53, "Ca–Se": 2.82}, "neighbours": {"Ca": "6 Se (2 at 2.82, 2 at 2.88 and 2 at 3.06 Å) [CaSe₆ octahedron, angles 87 to 97°]", "Mg": "5 Se (1 at 2.53, 2 at 2.69 and 2 at 2.88 Å) [distorted MgSe₅ trigonal bipyramid]", "Se1": "3 Mg (1 at 2.53 and 2 at 2.88 Å) and 2 Ca at 2.82 Å", "Se2": "2 Mg at 2.69 Å and 4 Ca (2 at 2.88 and 2 at 3.06 Å)"}, "shortest_distances_of_other_pairs_Å": {"Ca–Mg": 3.88, "Mg–Mg": 3.94}, "lowest_mixture_of_other_formulas": [{"formula": "CaSe", "space_group": "Fm-3m", "share_of_atoms": 0.5, "formation_energy_eV_per_atom": -2.337, "structure_is_from": "the Materials Project"}, {"formula": "MgSe", "space_group": "Fm-3m", "share_of_atoms": 0.5, "formation_energy_eV_per_atom": -1.473, "structure_is_from": "the Materials Project"}], "energy_above_that_mixture_meV_per_atom": 92}, "structure": {"cell": {"a": 4.222, "b": 16.557, "c": 5.758}, "sites": [["Ca", "4c", 0, 0.1847, 0.25], ["Mg", "4c", 0, 0.4188, 0.25], ["Se", "4c", 0, 0.5717, 0.25], ["Se", "4c", 0, 0.8181, 0.25]], "relaxed_in": "r²SCAN+rVV10", "before_relaxation": {"source": "a calculated one from the Alexandria database", "space_group": "Pnma", "cell": {"a": 5.839, "b": 4.279, "c": 16.674}, "sites": [["Ca", "4c", 0.249, 0.25, 0.0662], ["Mg", "4c", 0.2686, 0.25, 0.8314], ["Se", "4c", 0.2453, 0.25, 0.6784], ["Se", "4c", 0.2501, 0.25, 0.4314]]}}, "notes_on_the_results": {"notes": ["The crystal's relaxation began in space group Pnma with 16 atoms in the primitive cell, and ended within 0.03 Å of the higher symmetry of space group Cmcm.", "Through its 6 Se, Ca shares edges with 6 Ca and 5 Mg, and corners with 2 Ca (Ca–Se–Ca 178°) and 4 Mg. Through its 5 Se, Mg shares edges with 5 Ca and 2 Mg, and corners with 4 Ca and 4 Mg (Mg–Se–Mg 103 to 174°).", "No moments survive from a start with parallel spins.", "The band gap is direct, at Γ."], "on_the_method": {"known_error": "On compounds with a large volume per atom in our tests, it missed measured formation enthalpies by 0.06 eV per atom and volumes by 1.7% on average. Its competing phases and elements may have used any of our builds. Put on one zero, their energies agreed within 0.13 meV per atom in nine of ten, but about one magnetic run in fifty ended in another state."}}, "run_times": {"relaxation_and_ground_state": ["The learned potential PET-MAD, first guess at the structure, which DFT may not use (16 atoms): 18 s on 4 vCPUs (AMD EPYC).", "r²SCAN+rVV10 single point, 3 runs: from 9 s (8 atoms, 48 k-points, spin-polarised) to 18 s (16 atoms, 24 k-points, spin-polarised) on 4 vCPUs (AMD EPYC), summing to 39 s.", "r²SCAN+rVV10 relaxation, 3 runs (16 atoms): from 9 s (24 k-points, 4 steps) to 14 s (112 k-points, 2 steps) on 16 vCPUs, summing to 33 s.", "r²SCAN+rVV10 relaxation (8 atoms, 48 k-points, 2 steps): 9 s on 4 vCPUs (AMD EPYC).", "r²SCAN+rVV10 single point with band energies, 3 runs (8 atoms, 48 k-points): from 6 s (bands at 4 k-points) to 14 s (bands at 62 k-points) on 4 vCPUs (AMD EPYC), summing to 26 s.", "Together these used 15 vCPU-minutes."]}}